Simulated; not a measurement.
{"formula": "La2MgO4", "space_group": "I4/mmm", "property": "Raman spectrum", "method": {"name": "harmonic modes at Γ, from force constants, Born charges and Raman tensors by perturbation theory in r²SCAN, with Placzek's formula for a powder's areas at 532 nm and 300 K, off resonance", "program": "Our DFT code, with our own scripts for the modes, their symmetries and their areas", "known_error": "In our tests on 40 insulators, half of 110 measured Raman lines were met within 1.4%, and nine in ten within 7%; the line of largest area was the one that is measured strongest in 8 of 10 crystals (whose spectra we took from memory), and no efficiency was set against a measured one."}, "notes": ["Strongest means of largest area. Widths aren't calculated, and a narrow line may stand taller.", "Only a few kinds of bond are examined in naming a mode's motion, so it may also stretch others.", "Wavevectors q are in the reciprocal axes of the conventional cell.", "The remaining notes are on the crystal's structure and ground state.", "The gap in r²SCAN is typically 20 to 30% too narrow, by our tests."], "caution": "Some of these results are doubtful; see the notes after them.", "values": {"lines_allowed_by_symmetry": 4, "strongest_line_cm-1": 435, "strongest_line_percent_of_area": 53, "strongest_line_efficiency_1e-9_per_cm_per_sr": 170, "total_efficiency_1e-9_per_cm_per_sr": 320, "lines": [{"frequency_cm-1": 70, "symmetry": "Eg", "area_percent_of_strongest": 11, "kinetic_energy_and_motion": "La 92%"}, {"frequency_cm-1": 234, "symmetry": "Eg", "area_percent_of_strongest": 69, "kinetic_energy_and_motion": "O 92%"}, {"frequency_cm-1": 236, "symmetry": "A1g", "area_percent_of_strongest": 7, "kinetic_energy_and_motion": "La 100%"}, {"frequency_cm-1": 435, "symmetry": "A1g", "area_percent_of_strongest": 100, "kinetic_energy_and_motion": "O 100%; stretches Mg–O"}], "optical_modes_by_where_symmetry_allows_them": {"Raman": "2A1g + 2Eg", "infrared": "3A2u + 4Eu", "neither Raman nor infrared": "B2u"}, "mean_electronic_permittivity": 4.52}, "structure": {"cell": {"a": 3.892, "c": 12.539}, "sites": [["La", "4e", 0, 0, 0.363], ["Mg", "2a", 0, 0, 0], ["O", "4c", 0, 0.5, 0], ["O", "4e", 0, 0, 0.1773]], "relaxed_in": "r²SCAN", "starting_structure": "a calculated one from the Alexandria database"}, "ground_state": {"method": "r²SCAN", "program": "our DFT code", "energy_above_hull_meV_per_atom": 42, "magnetic_order": "none"}, "repeats": [{"of": "the Raman spectrum", "report": ["The force constants were calculated again, by displacements in VASP with r²SCAN, on the first calculation's structure, with no atom relaxed again. The highest mode lies at 721 cm⁻¹. The line at 435 cm⁻¹ moves to 434. The strengths weren't repeated, so the choice of the strongest line is the first calculation's. The electrons did not reach self-consistency in VASP.", "A value that rests on strengths which weren't repeated (here the scattering efficiency of the strongest Raman line above 50 cm⁻¹; the scattering efficiency of all the Raman lines above 50 cm⁻¹, longitudinal ones aside; the share of the strongest Raman line in the spectrum's area) isn't checked by this."], "run_times": {"this_calculation": ["Our DFT code, PBEsol DFPT Raman tensors and χ⁽²⁾ with their ground state (7 atoms, 6×6×6 k-mesh, further k-points of its own for the field's response): 15 s on 16 vCPUs (AMD EPYC)."]}}], "notes_on_the_results": {"notes": ["The line at 234 cm⁻¹ is 69% as strong as the strongest, so the calculation's error could make them change places.", "In the vibration at 435 cm⁻¹, with the largest move of an atom taken as 0.1 Å, the first-order changes of length include 0.00 to +0.10 Å for Mg–O (1.95 to 2.22 Å long, and changing most at 2.22) and −0.10 to 0.00 Å for La–O (2.33 to 2.60 Å long, and changing most at 2.33).", "For the three strongest lines, the sites with at least 15% of the kinetic energy are: O2 (100%) in the A1g line at 435 cm⁻¹; O2 (92%) in the Eg line at 234 cm⁻¹; La (92%) in the Eg line at 70 cm⁻¹. An element's sites are numbered in the structure's order.", "With a least direct gap of only 2.99 eV in r²SCAN, the Raman strengths are rough, and in our test a gap of 1.2 eV gave ZnO the wrong strongest line. They grow fast as a gap narrows, so any error in the gap shows in them, and a laser of 2.33 eV that is near the real gap, or above it, gives other strengths, by resonance.", "Its harmonic spectrum, by frozen waves, has a mode of 110i cm⁻¹ at q = (1/2, 1/2, 0), so the crystal may distort at 0 K, and all of this is for the undistorted structure.", "The remaining notes are on the crystal's structure and ground state.", "Another structure of this formula, one from the Materials Project in space group Cmce, lies 7 meV per atom below the crystal."]}, "run_times": {"this_property": ["Our DFT code, r²SCAN DFPT Γ-point phonons, permittivity and Born charges with their ground state (7 atoms, 147 k-points, further k-points of its own for the field's response): 31 s on 4 vCPUs (AMD EPYC).", "Our DFT code, r²SCAN DFPT Raman tensors and χ⁽²⁾ with their ground state (7 atoms, 6×6×6 k-mesh, further k-points of its own for the field's response): 15 s on 16 vCPUs (AMD EPYC).", "Together these used 6.1 vCPU-minutes."]}}